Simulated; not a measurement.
{"material": "amorphous Sc₀.₈Nb₀.₂O₁.₇ on GaN", "family": "amorphous insulators on GaN and silicon carbide", "design": {"channel": "GaN", "host": "Sc", "guest": "Nb", "share": 0.2, "nitrogen": 0}, "what": "one periodic stack of amorphous Sc₀.₈Nb₀.₂O₁.₇ and GaN(0001), with two interfaces", "formula": "Ga120Nb8Sc32H18N120O77", "method": "Quenched from the melt with the learned potential PET-MAD, and partly relaxed in r²SCAN with the channel's inner planes held. The barriers use this stack's line-up, HSE06 edges for the channel, and dielectric-dependent PBE0 edges for the vibrating glass. The channel is two mirrored halves, whose backs are capped with hydrogen and face each other across a gap.", "check_against_measurements": {"summary": "Barriers for holes were compared with 18 photoemission values from three groups, mostly of simple oxides on GaN. A change of insulator within one group's values was 0.63 eV off, against 1.03 eV for predicting no change, but among the metal oxides alone it was hardly better than predicting no change. Barriers for electrons failed the same check (1.6 eV off, no better than no change), and oxynitrides, the interface's own dipole and the other properties are unchecked.", "properties": {"barrier for holes": {"bar": "missed, with an error in a change of 0.63 eV, where 0.5 was allowed and predicting no change gives 1.03", "least_change_taken_as_resolved": "0.65 eV"}}, "failed": {"barrier for electrons": "an error in a change of 1.63 eV, against a bar of 0.50 and 1.60 for predicting no change"}}, "known_limit": "Against 12 measured cases on GaN and SiC, ten of this method's conduction edges were within about 0.8 eV, as often high as low. MgO's was about 3 eV too low, and that of an oxide of Al and Ti 1.5 eV too high. So a change in the barrier for electrons between insulators was no better than predicting none.", "caveats": ["By our own rule, a cell is partly crystallised if its cations' strongest Bragg peak is over half a perfect crystal's. Glassy ones have 0.15 to 0.4 of it, and some lie between.", "The hybrid's gaps of these glasses can miss those of real films by about 2 eV either way. Silica's is 9.9 eV against a measured 8.9 (Afanas'ev and Stesmans, 2000), and MgO's barriers on GaN are 2.3 eV for holes and 0.1 for electrons, against a measured 1.2 and 2.8 (Supardan and colleagues, 2019)."], "quench_ps": 13.8, "partly_crystallised": false, "strongest_bragg_peak_of_the_cations": 0.456, "barriers_ev": {"electrons": 1.242, "holes": 1.176}, "r2scan_gap_at_one_k_point_ev": 2.3, "largest_force_left_ev_angstrom": 0.077, "structure_from_learned_potential": {"lattice_angstrom": [[9.567, 5.524, 0.0], [-9.567, 5.524, 0.0], [0.0, 0.0, 50.194]], "sites_fractional": [["Ga", 0.9991, 0.5033, 0.5576], ["Ga", 0.166, 0.8363, 0.5587], ["Ga", 0.9984, 0.0033, 0.56], ["Ga", 0.1664, 0.3363, 0.5616], ["Ga", 0.3335, 0.6693, 0.5584], ["Ga", 0.3261, 0.1665, 0.5598], ["Ga", 0.4975, 0.5039, 0.5596], ["Ga", 0.6618, 0.8322, 0.5563], ["Ga", 0.4984, 0.0023, 0.5592], ["Ga", 0.6643, 0.3358, 0.5569], ["Ga", 0.8309, 0.6702, 0.5596], ["Ga", 0.8302, 0.1688, 0.5589], ["N", 0.1676, 0.67, 0.5458], ["N", 0.3327, 0.0046, 0.5464], ["N", 0.1623, 0.1691, 0.5471], ["N", 0.3293, 0.5005, 0.5466], ["N", 0.4969, 0.8359, 0.5454], ["N", 0.493, 0.3332, 0.5466], ["N", 0.6641, 0.6656, 0.5456], ["N", 0.8321, 0.0023, 0.5466], ["N", 0.6646, 0.1678, 0.5461], ["N", 0.8325, 0.5048, 0.5455], ["N", 0.9987, 0.8372, 0.5469], ["N", 0.0001, 0.3344, 0.5473], ["Ga", 0.1672, 0.6674, 0.5071], ["Ga", 0.3335, 0.0009, 0.5074], ["Ga", 0.1662, 0.1672, 0.5078], ["Ga", 0.3326, 0.4996, 0.5076], ["Ga", 0.499, 0.8336, 0.5068], ["Ga", 0.4983, 0.3331, 0.5075], ["Ga", 0.6663, 0.6655, 0.507], ["Ga", 0.834, 0.0007, 0.5073], ["Ga", 0.6663, 0.1663, 0.5071], ["Ga", 0.8335, 0.5012, 0.5069], ["Ga", 0.9998, 0.8338, 0.5076], ["Ga", 0.0008, 0.3334, 0.5077], ["N", 0.0, 0.5, 0.4945], ["N", 0.1667, 0.8333, 0.4945], ["N", 0.0, 0.0, 0.4945], ["N", 0.1667, 0.3333, 0.4945], ["N", 0.3333, 0.6667, 0.4945], ["N", 0.3333, 0.1667, 0.4945], ["N", 0.5, 0.5, 0.4945], ["N", 0.6667, 0.8333, 0.4945], ["N", 0.5, 0.0, 0.4945], ["N", 0.6667, 0.3333, 0.4945], ["N", 0.8333, 0.6667, 0.4945], ["N", 0.8333, 0.1667, 0.4945], ["Ga", 0.0, 0.5, 0.4555], ["Ga", 0.1667, 0.8333, 0.4555], ["Ga", 0.0, 0.0, 0.4555], ["Ga", 0.1667, 0.3333, 0.4555], ["Ga", 0.3333, 0.6667, 0.4555], ["Ga", 0.3333, 0.1667, 0.4555], ["Ga", 0.5, 0.5, 0.4555], ["Ga", 0.6667, 0.8333, 0.4555], ["Ga", 0.5, 0.0, 0.4555], ["Ga", 0.6667, 0.3333, 0.4555], ["Ga", 0.8333, 0.6667, 0.4555], ["Ga", 0.8333, 0.1667, 0.4555], ["N", 0.1667, 0.6667, 0.4427], ["N", 0.3333, 1.0, 0.4427], ["N", 0.1667, 0.1667, 0.4427], ["N", 0.3333, 0.5, 0.4427], ["N", 0.5, 0.8333, 0.4427], ["N", 0.5, 0.3333, 0.4427], ["N", 0.6667, 0.6667, 0.4427], ["N", 0.8333, 1.0, 0.4427], ["N", 0.6667, 0.1667, 0.4427], ["N", 0.8333, 0.5, 0.4427], ["N", 0.0, 0.8333, 0.4427], ["N", 1.0, 0.3333, 0.4427], ["Ga", 0.1667, 0.6667, 0.4038], ["Ga", 0.3333, 1.0, 0.4038], ["Ga", 0.1667, 0.1667, 0.4038], ["Ga", 0.3333, 0.5, 0.4038], ["Ga", 0.5, 0.8333, 0.4038], ["Ga", 0.5, 0.3333, 0.4038], ["Ga", 0.6667, 0.6667, 0.4038], ["Ga", 0.8333, 1.0, 0.4038], ["Ga", 0.6667, 0.1667, 0.4038], ["Ga", 0.8333, 0.5, 0.4038], ["Ga", 0.0, 0.8333, 0.4038], ["Ga", 1.0, 0.3333, 0.4038], ["N", 0.0, 0.5, 0.391], ["N", 0.1667, 0.8333, 0.391], ["N", 0.0, 0.0, 0.391], ["N", 0.1667, 0.3333, 0.391], ["N", 0.3333, 0.6667, 0.391], ["N", 0.3333, 0.1667, 0.391], ["N", 0.5, 0.5, 0.391], ["N", 0.6667, 0.8333, 0.391], ["N", 0.5, 0.0, 0.391], ["N", 0.6667, 0.3333, 0.391], ["N", 0.8333, 0.6667, 0.391], ["N", 0.8333, 0.1667, 0.391], ["Ga", 0.0, 0.5, 0.352], ["Ga", 0.1667, 0.8333, 0.352], ["Ga", 0.0, 0.0, 0.352], ["Ga", 0.1667, 0.3333, 0.352], ["Ga", 0.3333, 0.6667, 0.352], ["Ga", 0.3333, 0.1667, 0.352], ["Ga", 0.5, 0.5, 0.352], ["Ga", 0.6667, 0.8333, 0.352], ["Ga", 0.5, 0.0, 0.352], ["Ga", 0.6667, 0.3333, 0.352], ["Ga", 0.8333, 0.6667, 0.352], ["Ga", 0.8333, 0.1667, 0.352], ["N", 0.1667, 0.6667, 0.3393], ["N", 0.3333, 1.0, 0.3393], ["N", 0.1667, 0.1667, 0.3393], ["N", 0.3333, 0.5, 0.3393], ["N", 0.5, 0.8333, 0.3393], ["N", 0.5, 0.3333, 0.3393], ["N", 0.6667, 0.6667, 0.3393], ["N", 0.8333, 1.0, 0.3393], ["N", 0.6667, 0.1667, 0.3393], ["N", 0.8333, 0.5, 0.3393], ["N", 0.0, 0.8333, 0.3393], ["N", 1.0, 0.3333, 0.3393], ["H", 0.3333, 1.0, 0.3189], ["H", 0.1667, 0.1667, 0.3189], ["H", 0.3333, 0.5, 0.3189], ["H", 0.5, 0.8333, 0.3189], ["H", 0.6667, 0.6667, 0.3189], ["H", 0.6667, 0.1667, 0.3189], ["H", 0.8333, 0.5, 0.3189], ["H", 0.0, 0.8333, 0.3189], ["H", 1.0, 0.3333, 0.3189], ["Ga", 0.9997, 0.4999, 0.0007], ["Ga", 0.1679, 0.8336, 0.9996], ["Ga", 0.9999, 0.0009, 0.9994], ["Ga", 0.1672, 0.3348, 0.9991], ["Ga", 0.3356, 0.6675, 0.9987], ["Ga", 0.3339, 0.1692, 0.0006], ["Ga", 0.499, 0.5, 0.0002], ["Ga", 0.6682, 0.837, 0.0008], ["Ga", 0.5027, 0.0026, 1.0], ["Ga", 0.6661, 0.3343, 0.9999], ["Ga", 0.8353, 0.6681, 0.0002], ["Ga", 0.8323, 0.1677, 0.0002], ["N", 0.1679, 0.6675, 0.0124], ["N", 0.3335, 0.0007, 0.0124], ["N", 0.1664, 0.1677, 0.0126], ["N", 0.3332, 0.5009, 0.0126], ["N", 0.4993, 0.8345, 0.0125], ["N", 0.5003, 0.3345, 0.013], ["N", 0.6673, 0.6672, 0.0127], ["N", 0.8357, 0.0033, 0.0132], ["N", 0.6672, 0.1691, 0.0132], ["N", 0.8333, 0.5006, 0.0129], ["N", 0.0021, 0.8349, 0.0125], ["N", 0.0002, 0.3338, 0.0127], ["Ga", 0.1673, 0.667, 0.0514], ["Ga", 0.3334, 1.0, 0.0515], ["Ga", 0.1665, 0.1669, 0.0515], ["Ga", 0.3332, 0.5001, 0.0514], ["Ga", 0.4996, 0.8333, 0.0515], ["Ga", 0.5003, 0.3336, 0.0518], ["Ga", 0.6668, 0.6666, 0.0516], ["Ga", 0.8341, 0.0007, 0.0518], ["Ga", 0.6669, 0.1671, 0.0518], ["Ga", 0.8333, 0.5, 0.0517], ["Ga", 0.0005, 0.8338, 0.0515], ["Ga", 0.0003, 0.3332, 0.0516], ["N", 0.0, 0.5, 0.0645], ["N", 0.1667, 0.8333, 0.0645], ["N", 0.0, 0.0, 0.0645], ["N", 0.1667, 0.3333, 0.0645], ["N", 0.3333, 0.6667, 0.0645], ["N", 0.3333, 0.1667, 0.0645], ["N", 0.5, 0.5, 0.0645], ["N", 0.6667, 0.8333, 0.0645], ["N", 0.5, 0.0, 0.0645], ["N", 0.6667, 0.3333, 0.0645], ["N", 0.8333, 0.6667, 0.0645], ["N", 0.8333, 0.1667, 0.0645], ["Ga", 0.0, 0.5, 0.1035], ["Ga", 0.1667, 0.8333, 0.1035], ["Ga", 0.0, 0.0, 0.1035], ["Ga", 0.1667, 0.3333, 0.1035], ["Ga", 0.3333, 0.6667, 0.1035], ["Ga", 0.3333, 0.1667, 0.1035], ["Ga", 0.5, 0.5, 0.1035], ["Ga", 0.6667, 0.8333, 0.1035], ["Ga", 0.5, 0.0, 0.1035], ["Ga", 0.6667, 0.3333, 0.1035], ["Ga", 0.8333, 0.6667, 0.1035], ["Ga", 0.8333, 0.1667, 0.1035], ["N", 0.1667, 0.6667, 0.1162], ["N", 0.3333, 1.0, 0.1162], ["N", 0.1667, 0.1667, 0.1162], ["N", 0.3333, 0.5, 0.1162], ["N", 0.5, 0.8333, 0.1162], ["N", 0.5, 0.3333, 0.1162], ["N", 0.6667, 0.6667, 0.1162], ["N", 0.8333, 1.0, 0.1162], ["N", 0.6667, 0.1667, 0.1162], ["N", 0.8333, 0.5, 0.1162], ["N", 0.0, 0.8333, 0.1162], ["N", 1.0, 0.3333, 0.1162], ["Ga", 0.1667, 0.6667, 0.1552], ["Ga", 0.3333, 1.0, 0.1552], ["Ga", 0.1667, 0.1667, 0.1552], ["Ga", 0.3333, 0.5, 0.1552], ["Ga", 0.5, 0.8333, 0.1552], ["Ga", 0.5, 0.3333, 0.1552], ["Ga", 0.6667, 0.6667, 0.1552], ["Ga", 0.8333, 1.0, 0.1552], ["Ga", 0.6667, 0.1667, 0.1552], ["Ga", 0.8333, 0.5, 0.1552], ["Ga", 0.0, 0.8333, 0.1552], ["Ga", 1.0, 0.3333, 0.1552], ["N", 0.0, 0.5, 0.168], ["N", 0.1667, 0.8333, 0.168], ["N", 0.0, 0.0, 0.168], ["N", 0.1667, 0.3333, 0.168], ["N", 0.3333, 0.6667, 0.168], ["N", 0.3333, 0.1667, 0.168], ["N", 0.5, 0.5, 0.168], ["N", 0.6667, 0.8333, 0.168], ["N", 0.5, 0.0, 0.168], ["N", 0.6667, 0.3333, 0.168], ["N", 0.8333, 0.6667, 0.168], ["N", 0.8333, 0.1667, 0.168], ["Ga", 0.0, 0.5, 0.207], ["Ga", 0.1667, 0.8333, 0.207], ["Ga", 0.0, 0.0, 0.207], ["Ga", 0.1667, 0.3333, 0.207], ["Ga", 0.3333, 0.6667, 0.207], ["Ga", 0.3333, 0.1667, 0.207], ["Ga", 0.5, 0.5, 0.207], ["Ga", 0.6667, 0.8333, 0.207], ["Ga", 0.5, 0.0, 0.207], ["Ga", 0.6667, 0.3333, 0.207], ["Ga", 0.8333, 0.6667, 0.207], ["Ga", 0.8333, 0.1667, 0.207], ["N", 0.1667, 0.6667, 0.2197], ["N", 0.3333, 1.0, 0.2197], ["N", 0.1667, 0.1667, 0.2197], ["N", 0.3333, 0.5, 0.2197], ["N", 0.5, 0.8333, 0.2197], ["N", 0.5, 0.3333, 0.2197], ["N", 0.6667, 0.6667, 0.2197], ["N", 0.8333, 1.0, 0.2197], ["N", 0.6667, 0.1667, 0.2197], ["N", 0.8333, 0.5, 0.2197], ["N", 0.0, 0.8333, 0.2197], ["N", 1.0, 0.3333, 0.2197], ["H", 0.3333, 1.0, 0.24], ["H", 0.1667, 0.1667, 0.24], ["H", 0.3333, 0.5, 0.24], ["H", 0.5, 0.8333, 0.24], ["H", 0.6667, 0.6667, 0.24], ["H", 0.6667, 0.1667, 0.24], ["H", 0.8333, 0.5, 0.24], ["H", 0.0, 0.8333, 0.24], ["H", 1.0, 0.3333, 0.24], ["Sc", 0.4979, 0.3379, 0.6135], ["Sc", 0.3377, 0.7274, 0.6706], ["Sc", 0.2262, 0.0302, 0.6868], ["O", 0.4775, 0.1773, 0.6361], ["Sc", 0.9995, 0.8384, 0.937], ["O", 0.8278, 0.673, 0.7305], ["Sc", 0.6863, 0.9777, 0.681], ["Sc", 0.16, 0.6496, 0.9429], ["Sc", 0.5056, 0.0719, 0.7144], ["O", 0.7256, 0.9648, 0.6369], ["O", 0.8804, 0.7527, 0.8772], ["O", 0.1388, 0.9253, 0.6486], ["O", 0.1809, 0.3348, 0.5995], ["O", 0.5839, 0.4979, 0.6906], ["O", 0.5261, 0.6408, 0.9151], ["O", 0.3371, 0.1753, 0.9633], ["Sc", 0.1397, 0.1661, 0.6216], ["O", 0.9955, 0.1652, 0.9222], ["O", 0.1548, 0.6653, 0.6908], ["O", 0.5101, 0.0284, 0.9635], ["O", 0.1651, 0.5036, 0.9211], ["O", 0.6513, 0.8198, 0.5929], ["O", 0.8233, 0.1742, 0.596], ["O", 0.0025, 0.6453, 0.6394], ["Sc", 0.8511, 0.0174, 0.7335], ["O", 0.6915, 0.3103, 0.7025], ["Sc", 0.6644, 0.6796, 0.9447], ["O", 0.4378, 0.1838, 0.6874], ["Sc", 0.8537, 0.2919, 0.7203], ["O", 0.8204, 0.6973, 0.7948], ["O", 0.9606, 0.3243, 0.6866], ["O", 0.6653, 0.3594, 0.5928], ["O", 0.1622, 0.3322, 0.9624], ["Sc", 0.1687, 0.6754, 0.6141], ["Sc", 0.0355, 0.6955, 0.7206], ["O", 0.5771, 0.166, 0.7524], ["Sc", 0.1653, 0.1718, 0.9377], ["O", 0.8211, 0.3262, 0.923], ["Sc", 0.5213, 0.8483, 0.6172], ["O", 0.335, 0.336, 0.9215], ["O", 0.1762, 0.8328, 0.9618], ["Nb", 0.7247, 0.4925, 0.7153], ["O", 0.3008, 0.9793, 0.7216], ["Nb", 0.066, 0.2213, 0.6925], ["O", 0.3396, 0.6699, 0.5962], ["O", 0.7372, 0.8293, 0.7508], ["O", 0.6821, 0.1302, 0.6617], ["Nb", 0.8269, 0.1779, 0.6325], ["O", 0.6797, 0.0279, 0.9192], ["O", 0.065, 0.8132, 0.7535], ["Nb", 0.5281, 0.2817, 0.7695], ["Nb", 0.6622, 0.1585, 0.937], ["Nb", 0.8749, 0.7924, 0.7633], ["O", 0.8947, 0.4851, 0.7315], ["Sc", 0.0028, 0.3308, 0.938], ["O", 0.6657, 0.3411, 0.9629], ["Sc", 0.3674, 0.3301, 0.6839], ["O", 0.4053, 0.4093, 0.6457], ["O", 0.4935, 0.9904, 0.5961], ["O", 0.8417, 0.3592, 0.6399], ["O", 0.3246, 0.6567, 0.9621], ["O", 0.346, 0.8394, 0.6386], ["Nb", 0.9748, 0.7692, 0.6628], ["O", 0.4848, 0.8904, 0.6915], ["Sc", 0.3396, 0.9996, 0.6182], ["Sc", 0.0191, 0.5036, 0.6666], ["O", 0.6276, 0.5626, 0.8523], ["O", 0.5872, 0.4246, 0.7429], ["Sc", 0.8274, 0.9966, 0.9389], ["O", 0.8871, 0.0214, 0.6934], ["Sc", 0.6276, 0.2792, 0.662], ["O", 0.8098, 0.7669, 0.651], ["O", 0.336, 0.1765, 0.7713], ["O", 0.6663, 0.4619, 0.6399], ["Sc", 0.3348, 0.0188, 0.943], ["O", 0.1723, 0.0014, 0.9229], ["O", 0.4994, 0.5011, 0.9631], ["O", 0.1917, 0.5509, 0.644], ["O", 0.5074, 0.1694, 0.9221], ["O", 0.6772, 0.5113, 0.9188], ["O", 0.233, 0.3941, 0.6934], ["O", 0.0003, 0.9979, 0.9625], ["O", 0.1849, 0.172, 0.6648], ["Sc", 0.7398, 0.5437, 0.8252], ["O", 0.0024, 0.5266, 0.5938], ["Sc", 0.828, 0.4999, 0.9401], ["O", 0.6222, 0.3687, 0.8002], ["Sc", 0.3316, 0.5103, 0.6205], ["O", 0.0377, 0.8507, 0.6966], ["O", 0.8234, 0.8278, 0.9225], ["Sc", 0.6009, 0.5864, 0.655], ["O", 0.3081, 0.1607, 0.5981], ["O", 0.9909, 0.0111, 0.5983], ["O", 0.8214, 0.1664, 0.9631], ["O", 0.8801, 0.5876, 0.6846], ["O", 0.1874, 0.8439, 0.5951], ["Nb", 0.9844, 0.6653, 0.8759], ["Sc", 0.1862, 0.0327, 0.7471], ["O", 0.9953, 0.2255, 0.729], ["Sc", 0.6726, 0.6402, 0.8871], ["O", 0.0007, 0.6571, 0.9182], ["Sc", 0.5021, 0.3467, 0.9374], ["O", 0.4787, 0.4969, 0.5962], ["O", 0.8287, 0.6848, 0.5968], ["O", 0.488, 0.6885, 0.6467], ["O", 0.8834, 0.5372, 0.8481], ["O", 0.1823, 0.145, 0.7137], ["O", 0.9926, 0.9966, 0.7595], ["O", 0.7099, 0.0772, 0.7187], ["O", 0.9969, 0.4997, 0.9633], ["Sc", 0.815, 0.8512, 0.6132], ["O", 0.6827, 0.8441, 0.9648], ["Sc", 0.8301, 0.508, 0.6131], ["Sc", 0.345, 0.515, 0.9348], ["O", 0.1516, 0.7828, 0.8656], ["O", 0.995, 0.2003, 0.6441], ["O", 0.8412, 0.6677, 0.9631]]}, "structure_after_r2scan": {"lattice_angstrom": [[9.567, 5.524, 0.0], [-9.567, 5.524, 0.0], [0.0, 0.0, 50.194]], "sites_fractional": [["Ga", 0.0018, 0.5013, 0.5576], ["Ga", 0.1686, 0.8341, 0.559], ["Ga", 0.0005, 0.001, 0.5602], ["Ga", 0.1688, 0.3338, 0.5618], ["Ga", 0.336, 0.6669, 0.5586], ["Ga", 0.329, 0.1642, 0.5599], ["Ga", 0.4999, 0.5012, 0.5597], ["Ga", 0.6648, 0.8301, 0.5566], ["Ga", 0.501, 0.9997, 0.5595], ["Ga", 0.6668, 0.334, 0.5569], ["Ga", 0.8333, 0.6676, 0.5596], ["Ga", 0.8326, 0.1667, 0.5593], ["N", 0.1703, 0.6684, 0.5458], ["N", 0.3353, 0.0024, 0.5465], ["N", 0.1648, 0.167, 0.5473], ["N", 0.3317, 0.4983, 0.5467], ["N", 0.4996, 0.8337, 0.5456], ["N", 0.4955, 0.3313, 0.5466], ["N", 0.6664, 0.6636, 0.5456], ["N", 0.8343, 0.0005, 0.5466], ["N", 0.6671, 0.1658, 0.5462], ["N", 0.835, 0.5028, 0.5455], ["N", 0.0013, 0.8354, 0.547], ["N", 0.0022, 0.3321, 0.5473], ["Ga", 0.1676, 0.6674, 0.5072], ["Ga", 0.3339, 0.0008, 0.5076], ["Ga", 0.1665, 0.1671, 0.5079], ["Ga", 0.3327, 0.4993, 0.5077], ["Ga", 0.4994, 0.8334, 0.507], ["Ga", 0.4986, 0.3329, 0.5076], ["Ga", 0.6666, 0.6654, 0.5071], ["Ga", 0.8342, 0.0006, 0.5074], ["Ga", 0.6666, 0.166, 0.5073], ["Ga", 0.8338, 0.5011, 0.507], ["Ga", 0.0001, 0.8337, 0.5078], ["Ga", 0.001, 0.333, 0.5078], ["N", 0.0, 0.5, 0.4945], ["N", 0.1667, 0.8333, 0.4945], ["N", 0.0, 0.0, 0.4945], ["N", 0.1667, 0.3333, 0.4945], ["N", 0.3333, 0.6667, 0.4945], ["N", 0.3333, 0.1667, 0.4945], ["N", 0.5, 0.5, 0.4945], ["N", 0.6667, 0.8333, 0.4945], ["N", 0.5, 0.0, 0.4945], ["N", 0.6667, 0.3333, 0.4945], ["N", 0.8333, 0.6667, 0.4945], ["N", 0.8333, 0.1667, 0.4945], ["Ga", 0.0, 0.5, 0.4555], ["Ga", 0.1667, 0.8333, 0.4555], ["Ga", 0.0, 0.0, 0.4555], ["Ga", 0.1667, 0.3333, 0.4555], ["Ga", 0.3333, 0.6667, 0.4555], ["Ga", 0.3333, 0.1667, 0.4555], ["Ga", 0.5, 0.5, 0.4555], ["Ga", 0.6667, 0.8333, 0.4555], ["Ga", 0.5, 0.0, 0.4555], ["Ga", 0.6667, 0.3333, 0.4555], ["Ga", 0.8333, 0.6667, 0.4555], ["Ga", 0.8333, 0.1667, 0.4555], ["N", 0.1667, 0.6667, 0.4427], ["N", 0.3333, 1.0, 0.4427], ["N", 0.1667, 0.1667, 0.4427], ["N", 0.3333, 0.5, 0.4427], ["N", 0.5, 0.8333, 0.4427], ["N", 0.5, 0.3333, 0.4427], ["N", 0.6667, 0.6667, 0.4427], ["N", 0.8333, 1.0, 0.4427], ["N", 0.6667, 0.1667, 0.4427], ["N", 0.8333, 0.5, 0.4427], ["N", 0.0, 0.8333, 0.4427], ["N", 1.0, 0.3333, 0.4427], ["Ga", 0.1667, 0.6667, 0.4038], ["Ga", 0.3333, 1.0, 0.4038], ["Ga", 0.1667, 0.1667, 0.4038], ["Ga", 0.3333, 0.5, 0.4038], ["Ga", 0.5, 0.8333, 0.4038], ["Ga", 0.5, 0.3333, 0.4038], ["Ga", 0.6667, 0.6667, 0.4038], ["Ga", 0.8333, 1.0, 0.4038], ["Ga", 0.6667, 0.1667, 0.4038], ["Ga", 0.8333, 0.5, 0.4038], ["Ga", 0.0, 0.8333, 0.4038], ["Ga", 1.0, 0.3333, 0.4038], ["N", 0.0, 0.5, 0.391], ["N", 0.1667, 0.8333, 0.391], ["N", 0.0, 0.0, 0.391], ["N", 0.1667, 0.3333, 0.391], ["N", 0.3333, 0.6667, 0.391], ["N", 0.3333, 0.1667, 0.391], ["N", 0.5, 0.5, 0.391], ["N", 0.6667, 0.8333, 0.391], ["N", 0.5, 0.0, 0.391], ["N", 0.6667, 0.3333, 0.391], ["N", 0.8333, 0.6667, 0.391], ["N", 0.8333, 0.1667, 0.391], ["Ga", 0.0, 0.5, 0.352], ["Ga", 0.1667, 0.8333, 0.352], ["Ga", 0.0, 0.0, 0.352], ["Ga", 0.1667, 0.3333, 0.352], ["Ga", 0.3333, 0.6667, 0.352], ["Ga", 0.3333, 0.1667, 0.352], ["Ga", 0.5, 0.5, 0.352], ["Ga", 0.6667, 0.8333, 0.352], ["Ga", 0.5, 0.0, 0.352], ["Ga", 0.6667, 0.3333, 0.352], ["Ga", 0.8333, 0.6667, 0.352], ["Ga", 0.8333, 0.1667, 0.352], ["N", 0.1667, 0.6667, 0.3393], ["N", 0.3333, 1.0, 0.3393], ["N", 0.1667, 0.1667, 0.3393], ["N", 0.3333, 0.5, 0.3393], ["N", 0.5, 0.8333, 0.3393], ["N", 0.5, 0.3333, 0.3393], ["N", 0.6667, 0.6667, 0.3393], ["N", 0.8333, 1.0, 0.3393], ["N", 0.6667, 0.1667, 0.3393], ["N", 0.8333, 0.5, 0.3393], ["N", 0.0, 0.8333, 0.3393], ["N", 1.0, 0.3333, 0.3393], ["H", 0.3333, 1.0, 0.3189], ["H", 0.1667, 0.1667, 0.3189], ["H", 0.3333, 0.5, 0.3189], ["H", 0.5, 0.8333, 0.3189], ["H", 0.6667, 0.6667, 0.3189], ["H", 0.6667, 0.1667, 0.3189], ["H", 0.8333, 0.5, 0.3189], ["H", 0.0, 0.8333, 0.3189], ["H", 1.0, 0.3333, 0.3189], ["Ga", 0.9989, 0.4985, 0.0007], ["Ga", 0.1673, 0.8322, 0.9996], ["Ga", 0.9991, 0.9995, 0.9992], ["Ga", 0.1663, 0.3334, 0.999], ["Ga", 0.3346, 0.666, 0.9987], ["Ga", 0.3331, 0.168, 0.0005], ["Ga", 0.4979, 0.4987, 0.0002], ["Ga", 0.6675, 0.8358, 0.0007], ["Ga", 0.5017, 0.0014, 0.0], ["Ga", 0.6653, 0.333, 0.9999], ["Ga", 0.8346, 0.6668, 0.0002], ["Ga", 0.8315, 0.1662, 0.0001], ["N", 0.1672, 0.6662, 0.0123], ["N", 0.3328, 0.9998, 0.0124], ["N", 0.1656, 0.1665, 0.0124], ["N", 0.3323, 0.4995, 0.0125], ["N", 0.4987, 0.8334, 0.0124], ["N", 0.4997, 0.3334, 0.0129], ["N", 0.6667, 0.666, 0.0126], ["N", 0.8352, 0.0022, 0.013], ["N", 0.6667, 0.1679, 0.013], ["N", 0.8326, 0.4994, 0.0128], ["N", 0.0015, 0.8338, 0.0123], ["N", 0.9995, 0.3324, 0.0125], ["Ga", 0.1672, 0.6668, 0.0514], ["Ga", 0.3332, 0.9999, 0.0514], ["Ga", 0.1662, 0.1668, 0.0513], ["Ga", 0.3329, 0.4999, 0.0513], ["Ga", 0.4994, 0.8331, 0.0514], ["Ga", 0.5001, 0.3335, 0.0517], ["Ga", 0.6667, 0.6664, 0.0515], ["Ga", 0.834, 0.0006, 0.0516], ["Ga", 0.6668, 0.167, 0.0517], ["Ga", 0.8331, 0.4999, 0.0516], ["Ga", 0.0004, 0.8337, 0.0514], ["Ga", 0.0002, 0.333, 0.0515], ["N", 0.0, 0.5, 0.0645], ["N", 0.1667, 0.8333, 0.0645], ["N", 0.0, 0.0, 0.0645], ["N", 0.1667, 0.3333, 0.0645], ["N", 0.3333, 0.6667, 0.0645], ["N", 0.3333, 0.1667, 0.0645], ["N", 0.5, 0.5, 0.0645], ["N", 0.6667, 0.8333, 0.0645], ["N", 0.5, 0.0, 0.0645], ["N", 0.6667, 0.3333, 0.0645], ["N", 0.8333, 0.6667, 0.0645], ["N", 0.8333, 0.1667, 0.0645], ["Ga", 0.0, 0.5, 0.1035], ["Ga", 0.1667, 0.8333, 0.1035], ["Ga", 0.0, 0.0, 0.1035], ["Ga", 0.1667, 0.3333, 0.1035], ["Ga", 0.3333, 0.6667, 0.1035], ["Ga", 0.3333, 0.1667, 0.1035], ["Ga", 0.5, 0.5, 0.1035], ["Ga", 0.6667, 0.8333, 0.1035], ["Ga", 0.5, 0.0, 0.1035], ["Ga", 0.6667, 0.3333, 0.1035], ["Ga", 0.8333, 0.6667, 0.1035], ["Ga", 0.8333, 0.1667, 0.1035], ["N", 0.1667, 0.6667, 0.1162], ["N", 0.3333, 1.0, 0.1162], ["N", 0.1667, 0.1667, 0.1162], ["N", 0.3333, 0.5, 0.1162], ["N", 0.5, 0.8333, 0.1162], ["N", 0.5, 0.3333, 0.1162], ["N", 0.6667, 0.6667, 0.1162], ["N", 0.8333, 1.0, 0.1162], ["N", 0.6667, 0.1667, 0.1162], ["N", 0.8333, 0.5, 0.1162], ["N", 0.0, 0.8333, 0.1162], ["N", 1.0, 0.3333, 0.1162], ["Ga", 0.1667, 0.6667, 0.1552], ["Ga", 0.3333, 1.0, 0.1552], ["Ga", 0.1667, 0.1667, 0.1552], ["Ga", 0.3333, 0.5, 0.1552], ["Ga", 0.5, 0.8333, 0.1552], ["Ga", 0.5, 0.3333, 0.1552], ["Ga", 0.6667, 0.6667, 0.1552], ["Ga", 0.8333, 1.0, 0.1552], ["Ga", 0.6667, 0.1667, 0.1552], ["Ga", 0.8333, 0.5, 0.1552], ["Ga", 0.0, 0.8333, 0.1552], ["Ga", 1.0, 0.3333, 0.1552], ["N", 0.0, 0.5, 0.168], ["N", 0.1667, 0.8333, 0.168], ["N", 0.0, 0.0, 0.168], ["N", 0.1667, 0.3333, 0.168], ["N", 0.3333, 0.6667, 0.168], ["N", 0.3333, 0.1667, 0.168], ["N", 0.5, 0.5, 0.168], ["N", 0.6667, 0.8333, 0.168], ["N", 0.5, 0.0, 0.168], ["N", 0.6667, 0.3333, 0.168], ["N", 0.8333, 0.6667, 0.168], ["N", 0.8333, 0.1667, 0.168], ["Ga", 0.0, 0.5, 0.207], ["Ga", 0.1667, 0.8333, 0.207], ["Ga", 0.0, 0.0, 0.207], ["Ga", 0.1667, 0.3333, 0.207], ["Ga", 0.3333, 0.6667, 0.207], ["Ga", 0.3333, 0.1667, 0.207], ["Ga", 0.5, 0.5, 0.207], ["Ga", 0.6667, 0.8333, 0.207], ["Ga", 0.5, 0.0, 0.207], ["Ga", 0.6667, 0.3333, 0.207], ["Ga", 0.8333, 0.6667, 0.207], ["Ga", 0.8333, 0.1667, 0.207], ["N", 0.1667, 0.6667, 0.2197], ["N", 0.3333, 1.0, 0.2197], ["N", 0.1667, 0.1667, 0.2197], ["N", 0.3333, 0.5, 0.2197], ["N", 0.5, 0.8333, 0.2197], ["N", 0.5, 0.3333, 0.2197], ["N", 0.6667, 0.6667, 0.2197], ["N", 0.8333, 1.0, 0.2197], ["N", 0.6667, 0.1667, 0.2197], ["N", 0.8333, 0.5, 0.2197], ["N", 0.0, 0.8333, 0.2197], ["N", 1.0, 0.3333, 0.2197], ["H", 0.3333, 1.0, 0.24], ["H", 0.1667, 0.1667, 0.24], ["H", 0.3333, 0.5, 0.24], ["H", 0.5, 0.8333, 0.24], ["H", 0.6667, 0.6667, 0.24], ["H", 0.6667, 0.1667, 0.24], ["H", 0.8333, 0.5, 0.24], ["H", 0.0, 0.8333, 0.24], ["H", 1.0, 0.3333, 0.24], ["Sc", 0.5029, 0.3316, 0.6139], ["Sc", 0.3436, 0.7176, 0.6707], ["Sc", 0.2321, 0.017, 0.6867], ["O", 0.4821, 0.1705, 0.6363], ["Sc", 0.9964, 0.8344, 0.9368], ["O", 0.8343, 0.6598, 0.7307], ["Sc", 0.6925, 0.9682, 0.681], ["Sc", 0.1577, 0.6458, 0.943], ["Sc", 0.5109, 0.0601, 0.715], ["O", 0.7324, 0.9575, 0.637], ["O", 0.8832, 0.7502, 0.8776], ["O", 0.1423, 0.91, 0.6491], ["O", 0.1851, 0.329, 0.5994], ["O", 0.5889, 0.4821, 0.6907], ["O", 0.524, 0.6362, 0.9151], ["O", 0.3343, 0.1722, 0.9633], ["Sc", 0.1455, 0.1603, 0.6216], ["O", 0.9921, 0.1606, 0.922], ["O", 0.161, 0.6534, 0.691], ["O", 0.5069, 0.0255, 0.9636], ["O", 0.1618, 0.5, 0.921], ["O", 0.6574, 0.8149, 0.593], ["O", 0.8296, 0.1677, 0.5964], ["O", 0.0067, 0.6348, 0.6398], ["Sc", 0.8574, 0.0034, 0.7333], ["O", 0.6972, 0.2965, 0.7029], ["Sc", 0.6618, 0.6755, 0.9449], ["O", 0.4436, 0.1708, 0.6876], ["Sc", 0.8603, 0.2785, 0.7208], ["O", 0.8233, 0.6867, 0.7952], ["O", 0.9639, 0.3119, 0.6865], ["O", 0.6698, 0.3536, 0.5928], ["O", 0.159, 0.3281, 0.9623], ["Sc", 0.1732, 0.6692, 0.6145], ["Sc", 0.0426, 0.6819, 0.7213], ["O", 0.5836, 0.1548, 0.7529], ["Sc", 0.1619, 0.1675, 0.9376], ["O", 0.8184, 0.323, 0.923], ["Sc", 0.527, 0.8423, 0.6176], ["O", 0.3318, 0.3319, 0.9215], ["O", 0.1743, 0.8298, 0.9618], ["Nb", 0.731, 0.4786, 0.716], ["O", 0.3049, 0.9657, 0.7214], ["Nb", 0.0703, 0.2088, 0.6916], ["O", 0.3445, 0.6644, 0.5963], ["O", 0.7429, 0.8143, 0.7501], ["O", 0.6875, 0.1214, 0.6615], ["Nb", 0.8329, 0.1706, 0.6328], ["O", 0.6748, 0.0242, 0.9194], ["O", 0.0698, 0.7998, 0.7538], ["Nb", 0.5321, 0.2677, 0.7705], ["Nb", 0.6591, 0.1557, 0.9373], ["Nb", 0.8806, 0.7798, 0.7635], ["O", 0.9012, 0.4722, 0.7315], ["Sc", 0.9994, 0.3266, 0.9379], ["O", 0.6637, 0.3374, 0.9629], ["Sc", 0.3722, 0.3162, 0.6839], ["O", 0.4112, 0.4019, 0.6456], ["O", 0.4974, 0.9837, 0.5962], ["O", 0.847, 0.3512, 0.64], ["O", 0.3214, 0.6522, 0.9622], ["O", 0.351, 0.8316, 0.6387], ["Nb", 0.9776, 0.7566, 0.6635], ["O", 0.4911, 0.8811, 0.6911], ["Sc", 0.3445, 0.9922, 0.6187], ["Sc", 0.0241, 0.4932, 0.6669], ["O", 0.6285, 0.5564, 0.8531], ["O", 0.5954, 0.4097, 0.7435], ["Sc", 0.8235, 0.9922, 0.9385], ["O", 0.8925, 0.0076, 0.6929], ["Sc", 0.6333, 0.2705, 0.6625], ["O", 0.8133, 0.7551, 0.6512], ["O", 0.3401, 0.1652, 0.7709], ["O", 0.6713, 0.4537, 0.64], ["Sc", 0.3324, 0.0158, 0.9431], ["O", 0.1702, 0.9975, 0.9228], ["O", 0.4966, 0.4977, 0.9631], ["O", 0.1974, 0.5436, 0.644], ["O", 0.504, 0.1657, 0.9221], ["O", 0.6757, 0.5083, 0.919], ["O", 0.237, 0.3804, 0.6925], ["O", 0.9974, 0.9938, 0.9622], ["O", 0.1926, 0.1598, 0.6639], ["Sc", 0.738, 0.5329, 0.8263], ["O", 0.007, 0.5217, 0.5937], ["Sc", 0.826, 0.4965, 0.9401], ["O", 0.6235, 0.3562, 0.8012], ["Sc", 0.3376, 0.5046, 0.6208], ["O", 0.0434, 0.8375, 0.6971], ["O", 0.8192, 0.8226, 0.9221], ["Sc", 0.606, 0.5765, 0.6559], ["O", 0.3136, 0.1554, 0.598], ["O", 0.9953, 0.005, 0.5983], ["O", 0.8195, 0.1634, 0.963], ["O", 0.8862, 0.5752, 0.6848], ["O", 0.1923, 0.8381, 0.5951], ["Nb", 0.985, 0.6616, 0.8762], ["Sc", 0.1913, 0.02, 0.747], ["O", 0.0008, 0.2113, 0.7282], ["Sc", 0.6734, 0.6398, 0.8875], ["O", 0.9992, 0.6539, 0.9183], ["Sc", 0.4993, 0.3429, 0.9372], ["O", 0.4831, 0.4901, 0.5962], ["O", 0.8324, 0.678, 0.5967], ["O", 0.4941, 0.6812, 0.6467], ["O", 0.8847, 0.5308, 0.8488], ["O", 0.188, 0.1326, 0.7128], ["O", 0.998, 0.9839, 0.759], ["O", 0.7159, 0.0642, 0.7186], ["O", 0.9946, 0.4961, 0.9633], ["Sc", 0.8205, 0.8438, 0.6138], ["O", 0.6809, 0.8408, 0.9648], ["Sc", 0.8348, 0.5013, 0.6134], ["Sc", 0.3425, 0.5113, 0.9346], ["O", 0.1523, 0.7781, 0.8658], ["O", 0.0017, 0.193, 0.6448], ["O", 0.8393, 0.6648, 0.9631]]}, "definitions": "The barrier for holes is the channel's valence edge less the insulator's, and that for electrons is the insulator's conduction edge less the channel's. By our own rule, the glass's valence edge passes over one filled level for every 20 anions, which in oxides usually puts it 0.2 to 0.7 eV under the highest, and with nitrogen can put it further. Its conduction edge passes over up to as many empty levels that are spread over fewer than ten atoms.", "run_times": ["r²SCAN and HSE06 on the channel's crystal (4 atoms): 11 s on 16 vCPUs (Intel Xeon).", "melt, quench and vibrations of the glass with PET-MAD, 6 runs (108 atoms): 2,754 to 2,903 s each on 4 vCPUs (AMD EPYC).", "r²SCAN relaxation of the glass in the DFT code, 6 runs (108 atoms): 147 to 1,071 s each on 16 vCPUs (AMD EPYC, Intel Xeon).", "levels of the glass in the DFT code, once with HSE06 and twice with dielectric-dependent PBE0, 6 runs (108 atoms): 247 to 573 s each on 16 vCPUs (AMD EPYC, Intel Xeon).", "melt and quench of the insulator on the channel with PET-MAD, 10 runs (285 atoms): 665 to 1,555 s each on 16 vCPUs (AMD EPYC, Intel Xeon).", "r²SCAN relaxation of the stack in the DFT code, 10 runs (375 atoms): 385 to 1,239 s each on 16 vCPUs (AMD EPYC, Intel Xeon)."]}